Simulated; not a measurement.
{"formula": "TlFeO3", "space_group": "Pnma", "property": "magnetic ground state among collinear orders", "method": {"name": "r²SCAN+U (U = 2.5 eV on Fe)", "program": "dft", "known_error": "On oxides and halides with a U in our tests, it told rightly whether a magnet has a net moment or is an antiferromagnet in 158 of 184, missed measured ordered moments by 0.3 μB on average, and gave an order to 10 of 11 that really have none. Its competing phases and elements may have used one too. Put on one zero, their energies agreed within 0.13 meV per atom in nine of ten, but about one magnetic run in fifty ended in another state."}, "notes": ["The moments are spins alone, and a site's is that within a sphere whose radius is about 0.4 of its atom's shortest bond.", "The values with spin–orbit coupling rest on a further run, with no atom moved and the spins started along c. All the others leave it out.", "In our tests on oxides, the gap in r²SCAN with a U missed measured ones by 0.5 eV on average, and was about as often too wide as too narrow."], "caution": "Some of these results are doubtful; see the notes after them.", "structure": {"cell": {"a": 5.479, "b": 7.826, "c": 5.338}, "sites": [["Tl", "4c", 0.0504, 0.25, 0.4832], ["Fe", "4a", 0, 0, 0], ["O", "4c", 0.4467, 0.25, 0.6125], ["O", "8d", 0.1986, 0.5608, 0.6955]], "relaxed_in": "r²SCAN+U (U = 2.5 eV on Fe)", "starting_structure": "a measured one from the Crystallography Open Database"}, "values": {"magnetic_order": "antiferromagnetic", "kind_of_order_is_decided_in_this_method": true, "net_moment_μB_per_formula_unit": 0.0, "site_moments_μB": {"Fe": [3.96, -3.96]}, "with_spin_orbit": {"sizes_of_spin_moments_μB": {"Fe": 3.96}}, "without_it_on_the_same_k_points": {"sizes_of_spin_moments_μB": {"Fe": 3.96}}, "list_of_orders": [{"order": "the ground state's order (spins opposed in all of the Fe–Fe pairs at 3.83 Å, all at 3.92 Å and none at 5.35 Å)", "energy_meV_per_magnetic_atom": -185}, {"order": "spins opposed in all of the Fe–Fe pairs at 3.83 Å, half at 3.92 Å and none at 5.35 Å", "energy_meV_per_magnetic_atom": -161}, {"order": "spins opposed in all of the Fe–Fe pairs at 3.83 Å, none at 3.92 Å and none at 5.35 Å", "energy_meV_per_magnetic_atom": -137}, {"order": "spins opposed in half of the Fe–Fe pairs at 3.83 Å, all at 3.92 Å and none at 5.35 Å", "energy_meV_per_magnetic_atom": -127}, {"order": "parallel spins", "energy_meV_per_magnetic_atom": 0}]}, "ground_state": {"method": "r²SCAN+U", "program": "dft", "energy_above_hull_meV_per_atom": 30}, "notes_on_the_results": {"notes": ["By their coarse meshes of k-points, the list's energies can be several meV off.", "Spins are opposed in all of the Fe–Fe pairs at 3.82 Å and in all at 3.91 Å. The spins form alternating (110) layers, 2.2 Å apart. The pairs that O bridges at over 140° are Fe–O–Fe at 3.82 Å (144°) and 3.91 Å (142°), all opposed.", "This is the lowest state found from 18 collinear starts. The list's distances and energies, per Fe, are from rougher runs with fewer k-points, on the structure relaxed from parallel spins. With the two compared states relaxed and with the full k-points, this state lies 189 meV per Fe below parallel spins. The list leaves out further states, from −126 up. In the list, the state at 0 is a metal."]}}